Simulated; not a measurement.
{"formula": "FeTe2", "space_group": "Pa-3", "property": "plasma frequency and Fermi velocity", "method": {"name": "r²SCAN", "program": "The DFT code and BoltzTraP2 26.3.1", "known_error": "In our tests on 28 metals, its plasma frequencies missed the measured ones by 13% in the median and were mostly too high, most of all in the magnets Fe and FeSn, at 1.7 and 2.6 times the measured."}, "notes": ["BoltzTraP2 interpolated the bands from 1448 irreducible k-points. The sums over the Fermi surface are at 300 K, without spin–orbit coupling, averaged over magnetic domains. The plasma frequency is Drude's, unscreened. All electrons are taken to have one mean free path λ, which isn't calculated. Correlations that make electrons heavier are left out.", "These are the figures of the magnetic order that is given, and can change much with that order.", "The remaining notes are on the crystal's structure and ground state.", "r²SCAN can give a metal moments that are too large, or that the real one lacks, and can choose the wrong order."], "caution": "The crystal's structure or ground state is in some doubt; see the notes after the results.", "values": {"plasma_frequency_eV": 1.7, "rms_fermi_velocity_1e5_m_per_s": 2.4, "resistivity_times_mean_free_path_1e-16_ohm_m2": 46.0}, "structure": {"cell": {"a": 6.667}, "sites": [["Fe", "4a", 0, 0, 0], ["Te", "8c", 0.3775, 0.3775, 0.3775]], "relaxed_in": "r²SCAN", "starting_structure": "a calculated one from the Materials Project"}, "ground_state": {"method": "r²SCAN", "program": "dft", "energy_above_hull_meV_per_atom": 47, "magnetic_order": "antiferromagnetic"}, "notes_on_the_results": {"notes": ["On their own k-mesh, these sums have 0.48 states per eV and atom at the Fermi level.", "The remaining notes are on the crystal's structure and ground state.", "Another structure of this formula, one from the Materials Project in space group Pnnm, lies 23 meV per atom below the crystal.", "In its magnetic order, a distortion strains the crystal by up to 0.4% and shifts atoms by up to 0.03 Å, which is averaged out in the structure that is given."]}, "run_times": {"this_property": ["r²SCAN single point with band energies, 9 runs (12 atoms, 288 k-points, spin-polarised): from 53 s (bands at 78 k-points) to 1.8 min (bands at 320 k-points) on 16 vCPUs (AMD EPYC), summing to 12 min.", "BoltzTraP2, band interpolation and Boltzmann transport, 4 runs (12 atoms): from 4 s (10 bands, 78 irreducible k-points) to 16 s (12 bands, 1,448 irreducible k-points) on 4 vCPUs (AMD EPYC), summing to 28 s.", "Together these used 3.2 vCPU-hours."]}}